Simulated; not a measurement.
{"formula": "Rb2ZnPd3F12", "space_group": "C2/m", "property": "band gap", "method": {"name": "HSE06, without phonons or spin–orbit coupling", "program": "dft", "known_error": "In our tests HSE06 left no gap in two magnets that are measured to have one of about 1 eV or more."}, "notes": ["The calculation keeps the crystal's symmetry, so it could miss a gap that needs orbitals or charges to order, or atoms to pair.", "Spin–orbit coupling, which is left out, can open a gap in a partly filled 4d or 5d shell.", "The remaining notes are on the crystal's structure and ground state.", "Without a U, r²SCAN can turn an insulating oxide or halide with moments into a metal.", "r²SCAN can give a metal moments that are too large, or that the real one lacks, and can choose the wrong order."], "caution": "The crystal's structure or ground state is in some doubt; see the notes after the results.", "structure": {"cell": {"a": 12.749, "b": 7.453, "c": 7.452, "beta": 122.21}, "sites": [["Rb", "4i", 0.3473, 0, 0.6305], ["Zn", "2a", 0, 0, 0], ["Pd", "2c", 0, 0, 0.5], ["Pd", "4e", 0.25, 0.25, 0], ["F", "4i", 0.0618, 0, 0.3137], ["F", "4i", 0.326, 0, 0.0694], ["F", "8j", 0.1242, 0.1941, 0.0825], ["F", "8j", 0.1329, 0.1957, 0.6655]], "relaxed_in": "r²SCAN", "starting_structure": "a calculated one from the Alexandria database"}, "values": {"band_gap_eV": 0.0}, "ground_state": {"method": "r²SCAN", "program": "dft", "energy_above_hull_meV_per_atom": 51, "band_gap_eV": 0.0, "magnetic_order": "antiferromagnetic", "kind_of_order_is_decided_in_this_method": false}, "notes_on_the_results": {"notes": ["The bands touch, cross or nearly do, so any gap is under 0.05 eV.", "The band edges aren't followed once the gap has closed, so how far the bands overlap or have crossed is unknown.", "The remaining notes are on the crystal's structure and ground state.", "The crystal's relaxation began in space group R-3m with 18 atoms in the primitive cell, and didn't keep that symmetry.", "The magnetic order is undecided, since the lowest states are too close to rank with confidence.", "Against the structure on which the magnetic orders were first compared, the lowest one's relaxation strains the crystal by up to 3.3% and shifts atoms by up to 0.12 Å."]}, "run_times": {"this_property": ["HSE06 single point with band energies, 2 runs (36 atoms, 30 k-points, bands at 7 k-points, spin-polarised): 2.1 to 3.0 min each on 32 vCPUs (Intel Xeon).", "PBEsol+U single point, 6 runs (36 atoms, 4 k-points, spin-polarised): 11 to 47 s each on 4 vCPUs (Intel Xeon), summing to 2.6 min.", "PBEsol+U search for the lowest filling of the orbitals (36 atoms, 4 k-points, spin-polarised, light settings): 3.2 min on 4 vCPUs (Intel Xeon).", "Together these used 3.1 vCPU-hours."]}}